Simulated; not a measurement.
{"material": "Ge/Si₀.₁₅₆₂₅Ge₀.₈₁₂₅Sn₀.₀₃₁₂₅ on Ge(001)", "family": "junctions of silicon, germanium and tin", "design": {"substrate": "Ge", "face": "001", "first": "Ge", "second": "Si0.15625Ge0.8125Sn0.03125"}, "junction": "Ge/Si₀.₁₅₆₂₅Ge₀.₈₁₂₅Sn₀.₀₃₁₂₅ on Ge(001)", "substrate": "Ge", "face": "001", "method": "VASP. Each layer is strained to the substrate's lattice and relaxed in r²SCAN+rVV10. Its band edges are HSE06's, plus the shift that spin–orbit coupling gives the valence edge in r²SCAN. A superlattice of the two, relaxed in r²SCAN, lines them up. An alloy's conduction edge is the centre of its lowest unfolded valley. Its valence edge comes from the centre of its cell's three top levels, split again by the standard three-band formula, with its parents' calculated splitting under this strain and the cell's own strength of spin–orbit coupling.", "check_against_measurements": {"summary": "Against 19 measured junctions on (001), the barrier for holes missed by 0.10 eV on average, which passed narrowly. Most were measured by only one laboratory each, 17 have pure silicon as one side, and only three differ in tin, by up to 10%. The four barriers for electrons all join silicon to alloys with at most 35% germanium, so those in germanium-rich or tin alloys are unchecked, as are junctions of germanium with its tin alloys, the (110) face and the gaps.", "properties": {"barrier for holes": {"bar": "met", "least_change_taken_as_resolved": "0.2 eV"}, "barrier for electrons": {"bar": "missed, with only four measured junctions against the six needed, though those were 0.05 eV off on average", "least_change_taken_as_resolved": "0.2 eV"}}}, "limits": "The atoms are at rest and the interfaces abrupt. Each layer is taken as coherent and uniform, whether or not it could be grown so. This method's gaps are mostly too small, by up to about 0.3 eV in cubic III–V compounds, 0.5 in cubic II–VI ones and 0.9 in ZnO, so it can close a narrow gap that is really open. Against the centre of the top levels in cells of 256 atoms, in r²SCAN without spin–orbit coupling, an alloy's valence edge was mostly within 0.04 eV, but up to 0.12 too low in alloys of very unlike anions, whose highest, partly localised level lay up to 0.18 above it. The small cell also mixes the valleys, so the conduction edge can lie 0.3 eV above the cell's lowest level, and is then uncertain by about 0.1.", "definition": "A barrier is the step in energy that a carrier meets in passing from the first layer into the second, as the mean of the superlattice's two interfaces. For electrons it is the second layer's conduction edge less the first's, and for holes the first layer's valence edge less the second's.", "barriers_eV": {"HSE06": {"electrons": 0.014, "holes": 0.071}, "HSE06 with spin–orbit coupling": {"electrons": 0.014, "holes": 0.081}}, "alignment_as_calculated": "of type I, with both carriers in the first layer, though its smaller barrier is near enough to zero for the method's error to change the type", "first_layer": {"material": "Ge", "cell": "four atoms", "unstrained_a_by_Vegards_law_A": 5.65, "mean_strain_in_plane_percent": 0.0, "strain_along_growth_axis_percent": 0.0, "mean_tensile_stress_in_plane_GPa": -0.0, "mean_bond_lengths_A": {"Ge–Ge": 2.447}, "band_gap_eV": {"HSE06": 0.812, "HSE06 with spin–orbit coupling": 0.716}, "HSE06_valleys_above_conduction_edge_eV": {"L": [-0.0, -0.0, 0.0, 0.0], "Γ": [0.09], "Δ": [0.24, 0.24, 0.24], "X": [0.44, 0.44, 0.44]}, "r2SCAN_splitting_of_top_two_valence_bands_eV": 0.0, "structure_before_relaxing": {"cell_A": [[3.995, 0.0, 0.0], [0.0, 3.995, 0.0], [0.0, 0.0, 5.65]], "symbols": ["Ge", "Ge", "Ge", "Ge"], "positions_A": [[0.0, 0.0, 0.706], [1.998, 0.0, 2.119], [1.998, 1.998, 3.531], [0.0, 1.998, 4.944]]}, "structure_after_relaxing": {"cell_A": [[3.995, 0.0, 0.0], [0.0, 3.995, 0.0], [0.0, 0.0, 5.65]], "symbols": ["Ge", "Ge", "Ge", "Ge"], "positions_A": [[0.0, 0.0, 0.706], [1.998, 0.0, 2.119], [1.998, 1.998, 3.531], [0.0, 1.998, 4.944]]}}, "second_layer": {"material": "Si0.15625Ge0.8125Sn0.03125", "cell": "one special quasirandom structure of 32 atoms", "unstrained_a_by_Vegards_law_A": 5.644, "mean_strain_in_plane_percent": 0.11, "strain_along_growth_axis_percent": -0.12, "mean_tensile_stress_in_plane_GPa": 0.2, "mean_bond_lengths_A": {"Ge–Ge": 2.45, "Ge–Sn": 2.571, "Si–Ge": 2.41, "Si–Si": 2.382, "Si–Sn": 2.534}, "band_gap_eV": {"HSE06": 0.896, "HSE06 with spin–orbit coupling": 0.811}, "HSE06_valleys_above_conduction_edge_eV": {"L": [0.0, 0.02, 0.01, 0.02], "Δ": [0.12, 0.12, 0.07], "X": [0.2, 0.23, 0.19], "Γ": [0.27]}, "splitting_of_top_two_valence_bands_from_its_parents_under_this_strain_eV": 0.009, "small_cells_own_highest_level_above_the_valence_edge_eV": 0.001, "structure_before_relaxing": {"cell_A": [[7.99, 0.0, 0.0], [0.0, 7.99, 0.0], [0.0, 0.0, 11.277]], "symbols": ["Ge", "Si", "Ge", "Si", "Ge", "Si", "Ge", "Ge", "Ge", "Ge", "Sn", "Ge", "Si", "Ge", "Ge", "Ge", "Ge", "Ge", "Ge", "Ge", "Ge", "Si", "Ge", "Ge", "Ge", "Ge", "Ge", "Ge", "Ge", "Ge", "Ge", "Ge"], "positions_A": [[0.0, 0.0, 0.705], [1.998, 0.0, 2.114], [1.998, 1.998, 3.524], [0.0, 1.998, 4.934], [0.0, 0.0, 6.343], [1.998, 0.0, 7.753], [1.998, 1.998, 9.162], [0.0, 1.998, 10.572], [0.0, 3.995, 0.705], [1.998, 3.995, 2.114], [1.998, 5.993, 3.524], [0.0, 5.993, 4.934], [0.0, 3.995, 6.343], [1.998, 3.995, 7.753], [1.998, 5.993, 9.162], [0.0, 5.993, 10.572], [3.995, 0.0, 0.705], [5.993, 0.0, 2.114], [5.993, 1.998, 3.524], [3.995, 1.998, 4.934], [3.995, 0.0, 6.343], [5.993, 0.0, 7.753], [5.993, 1.998, 9.162], [3.995, 1.998, 10.572], [3.995, 3.995, 0.705], [5.993, 3.995, 2.114], [5.993, 5.993, 3.524], [3.995, 5.993, 4.934], [3.995, 3.995, 6.343], [5.993, 3.995, 7.753], [5.993, 5.993, 9.162], [3.995, 5.993, 10.572]]}, "structure_after_relaxing": {"cell_A": [[7.99, 0.0, 0.0], [0.0, 7.99, 0.0], [0.0, 0.0, 11.274]], "symbols": ["Ge", "Si", "Ge", "Si", "Ge", "Si", "Ge", "Ge", "Ge", "Ge", "Sn", "Ge", "Si", "Ge", "Ge", "Ge", "Ge", "Ge", "Ge", "Ge", "Ge", "Si", "Ge", "Ge", "Ge", "Ge", "Ge", "Ge", "Ge", "Ge", "Ge", "Ge"], "positions_A": [[0.012, 0.019, 0.704], [1.989, 0.096, 2.051], [1.964, 1.973, 3.531], [0.001, 2.011, 4.96], [-0.014, 0.04, 6.387], [1.993, 0.004, 7.747], [1.993, 1.973, 9.13], [-0.014, 1.985, 10.538], [-0.016, 3.979, 0.668], [1.994, 3.904, 2.043], [1.993, 6.016, 3.512], [-0.078, 5.974, 5.039], [-0.012, 3.954, 6.337], [1.967, 3.99, 7.722], [1.989, 6.016, 9.125], [0.005, 6.007, 10.563], [3.984, 0.024, 0.71], [6.002, 0.007, 2.131], [6.023, 1.998, 3.56], [3.991, 1.986, 4.936], [4.01, 0.017, 6.411], [5.998, 0.017, 7.766], [5.996, 1.967, 9.135], [4.008, 1.989, 10.532], [4.01, 3.975, 0.673], [5.997, 3.99, 2.122], [6.0, 5.994, 3.544], [4.075, 6.006, 5.016], [4.008, 3.979, 6.359], [6.025, 3.972, 7.746], [6.001, 6.019, 9.133], [3.99, 6.003, 10.556]]}}, "superlattice_before_relaxing": {"cell_A": [[7.99, 0.0, 0.0], [0.0, 7.99, 0.0], [0.0, 0.0, 33.861]], "symbols": ["Ge", "Ge", "Ge", "Ge", "Ge", "Ge", "Ge", "Ge", "Ge", "Ge", "Ge", "Ge", "Ge", "Ge", "Ge", "Ge", "Ge", "Ge", "Ge", "Ge", "Ge", "Ge", "Ge", "Ge", "Ge", "Ge", "Ge", "Ge", "Ge", "Ge", "Ge", "Ge", "Ge", "Ge", "Ge", "Ge", "Ge", "Ge", "Ge", "Ge", "Ge", "Ge", "Ge", "Ge", "Ge", "Ge", "Ge", "Ge", "Ge", "Si", "Ge", "Si", "Ge", "Si", "Ge", "Ge", "Ge", "Ge", "Sn", "Ge", "Si", "Ge", "Ge", "Ge", "Ge", "Ge", "Ge", "Ge", "Ge", "Si", "Ge", "Ge", "Ge", "Ge", "Ge", "Ge", "Ge", "Ge", "Ge", "Ge", "Ge", "Si", "Ge", "Si", "Ge", "Ge", "Sn", "Ge", "Ge", "Ge", "Ge", "Ge", "Ge", "Ge", "Ge", "Ge"], "positions_A": [[7.99, 7.99, 0.706], [1.998, 7.99, 2.119], [1.998, 1.998, 3.531], [7.99, 1.998, 4.944], [7.99, 7.99, 6.356], [1.998, 7.99, 7.769], [1.998, 1.998, 9.181], [7.99, 1.998, 10.594], [7.99, 7.99, 12.006], [1.998, 7.99, 13.419], [1.998, 1.998, 14.831], [7.99, 1.998, 16.244], [7.99, 3.995, 0.706], [1.998, 3.995, 2.119], [1.998, 5.993, 3.531], [7.99, 5.993, 4.944], [7.99, 3.995, 6.356], [1.998, 3.995, 7.769], [1.998, 5.993, 9.181], [7.99, 5.993, 10.594], [7.99, 3.995, 12.006], [1.998, 3.995, 13.419], [1.998, 5.993, 14.831], [7.99, 5.993, 16.244], [3.995, 7.99, 0.706], [5.993, 7.99, 2.119], [5.993, 1.998, 3.531], [3.995, 1.998, 4.944], [3.995, 7.99, 6.356], [5.993, 7.99, 7.769], [5.993, 1.998, 9.181], [3.995, 1.998, 10.594], [3.995, 7.99, 12.006], [5.993, 7.99, 13.419], [5.993, 1.998, 14.831], [3.995, 1.998, 16.244], [3.995, 3.995, 0.706], [5.993, 3.995, 2.119], [5.993, 5.993, 3.531], [3.995, 5.993, 4.944], [3.995, 3.995, 6.356], [5.993, 3.995, 7.769], [5.993, 5.993, 9.181], [3.995, 5.993, 10.594], [3.995, 3.995, 12.006], [5.993, 3.995, 13.419], [5.993, 5.993, 14.831], [3.995, 5.993, 16.244], [0.012, 0.019, 17.654], [1.989, 0.096, 19.001], [1.964, 1.973, 20.481], [0.001, 2.011, 21.91], [7.976, 0.04, 23.337], [1.993, 0.004, 24.697], [1.993, 1.973, 26.08], [7.976, 1.985, 27.488], [7.975, 3.979, 17.618], [1.994, 3.904, 18.993], [1.993, 6.016, 20.462], [7.912, 5.974, 21.989], [7.979, 3.954, 23.287], [1.967, 3.99, 24.672], [1.989, 6.016, 26.075], [0.005, 6.007, 27.513], [3.984, 0.024, 17.66], [6.002, 0.007, 19.081], [6.023, 1.998, 20.51], [3.991, 1.986, 21.886], [4.01, 0.017, 23.361], [5.998, 0.017, 24.716], [5.996, 1.967, 26.085], [4.008, 1.989, 27.482], [4.01, 3.975, 17.623], [5.997, 3.99, 19.072], [6.0, 5.994, 20.494], [4.075, 6.006, 21.966], [4.008, 3.979, 23.309], [6.025, 3.972, 24.696], [6.001, 6.019, 26.083], [3.99, 6.003, 27.506], [0.012, 0.019, 28.928], [1.989, 0.096, 30.275], [1.964, 1.973, 31.755], [0.001, 2.011, 33.184], [7.975, 3.979, 28.892], [1.994, 3.904, 30.267], [1.993, 6.016, 31.737], [7.912, 5.974, 33.263], [3.984, 0.024, 28.934], [6.002, 0.007, 30.355], [6.023, 1.998, 31.784], [3.991, 1.986, 33.161], [4.01, 3.975, 28.897], [5.997, 3.99, 30.347], [6.0, 5.994, 31.768], [4.075, 6.006, 33.24]]}, "superlattice_after_relaxing": {"cell_A": [[7.99, 0.0, 0.0], [0.0, 7.99, 0.0], [0.0, 0.0, 33.861]], "symbols": ["Ge", "Ge", "Ge", "Ge", "Ge", "Ge", "Ge", "Ge", "Ge", "Ge", "Ge", "Ge", "Ge", "Ge", "Ge", "Ge", "Ge", "Ge", "Ge", "Ge", "Ge", "Ge", "Ge", "Ge", "Ge", "Ge", "Ge", "Ge", "Ge", "Ge", "Ge", "Ge", "Ge", "Ge", "Ge", "Ge", "Ge", "Ge", "Ge", "Ge", "Ge", "Ge", "Ge", "Ge", "Ge", "Ge", "Ge", "Ge", "Ge", "Si", "Ge", "Si", "Ge", "Si", "Ge", "Ge", "Ge", "Ge", "Sn", "Ge", "Si", "Ge", "Ge", "Ge", "Ge", "Ge", "Ge", "Ge", "Ge", "Si", "Ge", "Ge", "Ge", "Ge", "Ge", "Ge", "Ge", "Ge", "Ge", "Ge", "Ge", "Si", "Ge", "Si", "Ge", "Ge", "Sn", "Ge", "Ge", "Ge", "Ge", "Ge", "Ge", "Ge", "Ge", "Ge"], "positions_A": [[7.971, 8.035, 0.707], [1.991, 7.996, 2.113], [1.997, 1.996, 3.537], [8.001, 1.998, 4.965], [7.993, 7.986, 6.364], [1.998, 7.987, 7.775], [1.997, 1.999, 9.184], [7.989, 2.0, 10.598], [7.993, 7.987, 12.004], [1.999, 7.99, 13.421], [1.999, 2.0, 14.831], [7.967, 1.997, 16.211], [7.977, 3.942, 0.703], [1.992, 3.986, 2.115], [1.99, 5.992, 3.521], [7.991, 5.992, 4.945], [7.994, 3.999, 6.364], [1.998, 3.999, 7.775], [1.997, 5.992, 9.184], [7.991, 5.993, 10.592], [7.99, 4.002, 12.01], [2.0, 4.0, 13.422], [2.002, 5.996, 14.843], [7.994, 6.001, 16.256], [4.016, 8.011, 0.737], [6.0, 8.022, 2.153], [5.994, 1.998, 3.583], [3.985, 1.997, 4.963], [3.991, 7.984, 6.359], [5.992, 7.989, 7.77], [5.992, 1.999, 9.182], [3.995, 2.0, 10.596], [3.991, 7.987, 12.002], [5.99, 7.98, 13.405], [5.99, 1.993, 14.793], [4.018, 1.994, 16.219], [4.009, 3.971, 0.729], [5.999, 3.96, 2.143], [6.0, 5.989, 3.523], [3.994, 5.992, 4.933], [3.991, 4.001, 6.36], [5.992, 3.997, 7.77], [5.992, 5.993, 9.183], [3.993, 5.993, 10.591], [3.994, 4.001, 12.006], [5.989, 4.01, 13.419], [5.988, 6.003, 14.85], [3.99, 6.003, 16.276], [0.009, 0.026, 17.652], [1.985, 0.103, 19.003], [1.961, 1.971, 20.491], [0.003, 2.01, 21.92], [7.978, 0.039, 23.341], [1.993, 0.003, 24.696], [1.992, 1.972, 26.075], [7.977, 1.983, 27.481], [7.97, 3.977, 17.636], [1.992, 3.899, 19.006], [1.992, 6.02, 20.463], [7.914, 5.974, 21.994], [7.98, 3.954, 23.289], [1.966, 3.989, 24.67], [1.988, 6.016, 26.069], [0.004, 6.007, 27.505], [3.987, 0.033, 17.679], [6.007, 0.01, 19.092], [6.027, 1.996, 20.525], [3.99, 1.983, 21.892], [4.01, 0.016, 23.365], [5.999, 0.016, 24.714], [5.998, 1.966, 26.079], [4.008, 1.989, 27.47], [4.015, 3.97, 17.65], [5.999, 3.988, 19.095], [6.002, 5.997, 20.504], [4.074, 6.008, 21.968], [4.007, 3.979, 23.308], [6.026, 3.972, 24.692], [6.002, 6.019, 26.077], [3.99, 6.001, 27.495], [0.012, 0.017, 28.922], [1.996, 0.093, 30.259], [1.969, 1.971, 31.732], [0.001, 1.991, 33.142], [7.975, 3.979, 28.879], [1.994, 3.903, 30.25], [2.0, 6.014, 31.722], [7.909, 5.991, 33.229], [3.983, 0.022, 28.916], [5.995, 0.004, 30.339], [6.019, 1.998, 31.762], [3.992, 1.993, 33.144], [4.011, 3.974, 28.883], [5.996, 3.989, 30.329], [5.993, 5.99, 31.749], [4.079, 5.993, 33.234]]}, "run_times": ["r²SCAN+rVV10 relaxation of a strained layer in VASP, 2 runs (4 to 32 atoms): 76 to 1,735 s each on 16 vCPUs (AMD EPYC, Intel Xeon).", "r²SCAN and HSE06 levels of a strained layer in VASP, 2 runs (4 to 32 atoms): 237 to 3,973 s each on 16 vCPUs (AMD EPYC, Intel Xeon).", "r²SCAN levels of a strained layer, without and with spin–orbit coupling, in VASP, 2 runs (4 to 32 atoms): 44 to 1,074 s each on 16 vCPUs (AMD EPYC).", "r²SCAN relaxation of the superlattice in VASP (96 atoms): 983 s on 60 vCPUs (Intel Xeon)."]}